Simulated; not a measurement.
{"formula": "SrAmHfTiO6", "space_group": "F-43m", "property": "orbital make-up of the electronic states", "method": {"name": "r²SCAN+U (U = 1.4 eV on Ti), with Löwdin's projections of the states", "program": "our DFT code", "known_error": "In our tests on eleven compounds of Cr to Ni, VASP's U, which acts on other orbitals than our DFT code's, gave the d states 1 to 9 points more of the valence edge, in one made the lowest empty state another band's, and moved the d states' centre up by up to 0.4 eV and the anion's p down by up to 0.6 in the five where those were compared, while another choice of orbitals often changes a share by 10 to 60% of itself."}, "notes": ["Our DFT code projects the states on free atoms' orbitals, made orthogonal by Löwdin's method, and our own script averages over energy, so counts and shares are approximate.", "A shell's centre is the mean energy of the middle 80% of its filled states, over all its element's atoms, and its marks are the means around their 10% and 90% points. Its count includes its share of the bonds, so a formally empty shell has one too.", "What a shell has below the lowest energy that is counted, as in the 2s bands of N, O and F, is left out, so its count can be short.", "Energies are from the Fermi level, and states are counted down to −12 eV. A shell may have gaps between its marks, so its centre is a mean and needn't be a level. Weight in a distant band can pull a mark far out, and the centre too.", "The U lowers the filled states of the shell that it acts on and raises the empty ones, so these figures depend on its size.", "In reality the 5f states of Am are much changed by spin–orbit coupling and by correlation, which are left out, so their figures are only a rough guide.", "Densities of states are of both spins, and are converged to about 5%, except beside narrow peaks and in dips. Those at the Fermi level are averaged over about 0.1 eV, so beside a steep edge they take in its tail.", "The rest of the states lies in shells that aren't named, such as most elements' outer s, or in no orbital, as between the atoms. Most metals' empty p shells aren't projected on, so their neighbours' counts and shares take in part of that weight.", "The empty d shell of Sr is projected on for the shares, and not for the counts.", "The d shells of Sr and Am are wide enough to take in part of the neighbours' states, so their weight in the filled states and at the Fermi level can be too high.", "These states are calculated without spin–orbit coupling, which would split Hf 5d.", "The remaining notes are on the crystal's structure and ground state.", "Nearly all the compounds of Am from which the hull is built are copies of like elements' compounds, so a missing competing phase is likelier than usual.", "A partly filled 5f shell has several states in r²SCAN, and a calculation can end in one that is up to 0.1 eV per atom above the lowest, with another gap and another ranking of the magnetic orders. In our tests against measurement, r²SCAN bound trivalent americium too weakly, by about 0.8 eV for each Am atom, and tetravalent by 0.4. So it can make americium divalent where it really isn't.", "The ground state's moments on americium are the spins alone, without the orbital moments that spin–orbit coupling brings. In trivalent americium, the usual kind, the orbital moment cancels the spin, so americium may really have no moment.", "r²SCAN puts the filled 5f levels of americium too high and the empty ones too low, which can close a gap, and then makes its magnetic order unreliable.", "r²SCAN+U can choose the wrong magnetic order, or give one to a crystal that really has none."], "caution": "The crystal's structure or ground state is in some doubt; see the notes after the results.", "values": {"filled_shells": {"Am 6d": {"electrons_per_atom": 0.9, "centre_eV": -5.63, "lower_mark_eV": -7.1, "upper_mark_eV": -4.0}, "Am 5f": {"electrons_per_atom": 6.8, "centre_eV": -0.32, "lower_mark_eV": -0.6, "upper_mark_eV": -0.2}, "Hf 5d": {"electrons_per_atom": 1.8, "centre_eV": -6.34, "lower_mark_eV": -7.3, "upper_mark_eV": -4.6}, "Ti 3d": {"electrons_per_atom": 1.9, "centre_eV": -6.21, "lower_mark_eV": -7.3, "upper_mark_eV": -3.2}, "O 2p": {"electrons_per_atom": 5.0, "centre_eV": -5.28, "lower_mark_eV": -7.1, "upper_mark_eV": -3.8}}, "states_at_the_fermi_level_per_eV_per_atom": null, "mean_states_per_eV_per_atom_in_ranges_from_the_fermi_level": {"−1.5 to 0 eV": 0.47, "−0.3 to 0 eV": 0.81, "0 to 0.3 eV": 0.039, "0 to 1.5 eV": 0.39}, "shares_at_the_fermi_level_percent": {"Am 5f": 87, "O 2p": 7, "Ti 3d": 4, "Hf 5d": 1, "Am 6d": 1, "the rest": 1}, "states_at_the_fermi_level_per_eV_per_atom_of_its_element": null}, "structure": {"cell": {"a": 8.028}, "sites": [["Sr", "4a", 0, 0, 0], ["Am", "4b", 0.5, 0.5, 0.5], ["Hf", "4c", 0.25, 0.25, 0.25], ["Ti", "4d", 0.75, 0.75, 0.75], ["O", "24g", 0.506, 0.25, 0.25]], "relaxed_in": "r²SCAN+U (U = 1.4 eV on Ti)", "starting_structure": "a guess, made by putting other elements into another crystal's structure, with its cell estimated from like compounds, by learned potentials and a fit to DFT's volumes"}, "ground_state": {"method": "r²SCAN+U", "program": "our DFT code", "energy_above_hull_meV_per_atom": 54, "magnetic_order": "ferromagnetic"}, "notes_on_the_results": {"notes": ["No value is given for the states at the Fermi level, since the states vary too steeply with energy there for an average to describe them.", "Within 1.5 eV of the Fermi level the density of states, per eV and atom and averaged over about 0.1 eV, is highest (2.75) at −0.35 eV. It stays above half of that from −0.42 to −0.23 eV. Unaveraged, it is under 0.002, as in a gap or a very light band, from about −3.24 to −0.59 eV.", "The remaining notes are on the crystal's structure and ground state.", "The crystal comes out as a metal with its U, which suits insulators: a U favours moments, and an order of charges or orbitals that would open a gap can be missed."]}, "run_times": {"this_property": ["Our DFT code, r²SCAN+U single point with density of states, 2 runs (10 atoms, 8×8×8 k-mesh, 14×14×14 k-mesh for the density of states, spin-polarised): 36 to 44 s each on 16 vCPUs (Intel Xeon).", "Of these, the runs added for the analysis of the shells (methods run: r²SCAN+U) used 9.6 vCPU-minutes.", "Of these, the runs added for the analysis of the Fermi level (methods run: r²SCAN+U) used 12 vCPU-minutes.", "A calculation may also rest on runs that weren't added for it."]}}